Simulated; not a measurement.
{"formula": "Cr2Mo3O12", "space_group": "Pbcn", "property": "effective masses", "method": {"name": "r²SCAN+U without spin–orbit coupling or phonons, as the bare bands' conductivity masses, averaged over each edge's carriers at 300 K", "program": "The DFT code and BoltzTraP2 26.3.1"}, "notes": ["A carrier's mass is the harmonic mean over directions.", "The distance to the next band is the least at one k-point, among the states within 0.1 eV of the edge.", "The moments are held in their order, which a real crystal may have lost at 300 K. Another order, even of nearly the same energy, can halve or double a heavy mass.", "Values are capped at 50 mₑ. A heavier mass is only rough, and the interpolation's noise can make it far too light.", "These masses can depend strongly on the U, and with the same U two codes differed by a quarter in one of our tests. Real carriers in such a crystal may hop as small polarons, which are left out.", "Coordinates of k are in the reciprocal axes of the conventional cell.", "The remaining notes are on the crystal's structure and ground state.", "In our tests on oxides, the gap in r²SCAN with a U missed measured ones by 0.5 eV on average, and was about as often too wide as too narrow.", "r²SCAN+U can choose the wrong magnetic order, or give one to a crystal that really has none."], "caution": "Some of these results are doubtful; see the notes after them.", "values": {"electron_mass_mₑ": 6.1, "electron_masses_by_direction_mₑ": {"along b": 2.4, "along c": 22, "along a": "over 50"}, "electron_density_of_states_mass_mₑ": 8.2, "effective_density_of_conduction_states_at_300_K_per_cm3": 5.9e+20, "conduction_bottom_at": "zone-boundary point k = (0.5, 0.5, 0.5)", "distance_to_the_next_conduction_band_of_its_spin_eV": 0.0, "hole_mass_mₑ": 39, "hole_masses_by_direction_mₑ": {"along b": 28, "along a": 46, "along c": 50}, "hole_density_of_states_mass_mₑ": 16, "effective_density_of_valence_states_at_300_K_per_cm3": 1.6e+21, "valence_top_at": "Γ", "distance_to_the_next_valence_band_of_its_spin_eV": 0.0}, "structure": {"cell": {"a": 12.721, "b": 9.224, "c": 9.3}, "sites": [["Cr", "8d", 0.1192, 0.2501, 0.0367], ["Mo", "4c", 0, 0.5233, 0.25], ["Mo", "8d", 0.1457, 0.1, 0.3779], ["O", "8d", 0.0223, 0.1759, 0.4192], ["O", "8d", 0.0604, 0.3688, 0.8822], ["O", "8d", 0.0969, 0.4112, 0.1719], ["O", "8d", 0.1412, 0.0895, 0.9032], ["O", "8d", 0.1755, 0.1331, 0.1953], ["O", "8d", 0.2411, 0.1771, 0.4917]], "relaxed_in": "r²SCAN+U (U = 1 eV on Cr and 2.7 eV on Mo)", "starting_structure": "a calculated one from the Materials Project"}, "ground_state": {"method": "r²SCAN+U", "program": "dft", "energy_above_hull_meV_per_atom": 0, "magnetic_order": "antiferromagnetic"}, "notes_on_the_results": {"notes": ["Electrons, whose edge lies at the zone-boundary point k = (0.5, 0.5, 0.5): 2.35 mₑ along b, 22.0 along c and 52 along a, with a harmonic mean of 6.13. Their density-of-states mass, with all bands and valleys, is 8.23 mₑ. Two bands of one spin meet at the edge."], "on_the_method": {"known_error": "We have no test on magnets or on bands as narrow as its electrons' and holes', whose masses depend strongly on the functional and the U, and whose real carriers often hop as small polarons."}}, "run_times": {"this_property": ["r²SCAN+U single point with band energies, 8 runs (68 atoms, 36 k-points, spin-polarised): from 1.7 min (bands at 1 k-point) to 19 min (bands at 160 k-points) on 16 vCPUs (AMD EPYC), summing to 77 min.", "BoltzTraP2, band interpolation and Boltzmann transport (68 atoms, 46 bands, 162 irreducible k-points): 6 s on 4 vCPUs (Intel Xeon).", "Together these used 21 vCPU-hours."]}}